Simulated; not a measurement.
{"material": "amorphous Al₅₁Mg₄₉ oxide", "nominal_atomic_percent": {"Al": 22.62, "Mg": 21.73, "O": 55.65}, "how_its_cells_were_made": "The learned potential PET-MAD-S 1.6 cooled 6 melts of about 97 atoms (starting temperature 2900 to 3900 K) at 65 to 86 K/ps, with its pressure corrected to DFT's, to 45% of their starting temperature, and then to 300 K in a few ps. VASP, in r²SCAN+rVV10 without spin, then relaxed each glass's atoms and volume at 0 K. Springs kept the hot anions from pairing. So fast a quench leaves more disorder than a real glass has, and the composition may really crystallise or unmix.", "cells": 6, "density": {"method": "The volume that VASP's r²SCAN+rVV10 gave after the learned potential's quench.", "known_error": "It was 4% from the measured density (root mean square) in 45 oxide glasses and dense films.", "g_per_cm3": 2.99}, "thermal_conductivity": {"method": "Calculated by the harmonic theory of Allen and Feldman, in r²SCAN+rVV10 without spin, by our plane-wave PAW DFT code. That relaxed each cell's atoms again at its volume, to 0.003 eV/Å, and found its force constants by perturbation theory, at 500 eV and Γ. They were interpolated to 4×4×4 wavevectors, with the long-ranged forces of the Born charges. A mode's diffusivity sums its couplings to the others by the heat flux, and we gave that sum's delta function a Gaussian's standard deviation of 1.4 to 1.5 meV, which is four spacings of the lower half of the modes. The modes have Bose–Einstein statistics, and the structure is frozen at every temperature. Anharmonicity, the long free paths of sound waves, any electrons' heat and a film's interfaces are left out.", "known_error": "It usually reads low, and it failed its check on films. For about 55 bulk oxide glasses at room temperature, it gave a median 0.8 of the measured value, and 0.65 to 1.1 for eight in ten. About a quarter of those were measured as diffusivities, which we multiplied by our own heat capacities. For 19 oxide and nitride films the median was 0.8 too, but that range was 0.5 to 1.6, and it predicted the changes between one laboratory's films no better than assuming none. In–Zn and In–Ga–Zn oxides read 0.45 to 0.75, and no oxide of Hf or Zr could be checked. Other temperatures are nearly unchecked, and the cold values can be much lower still, as Si₃N₄'s was at 100 K.", "numerical_tests": "In tests on three to fourteen oxide cells each, other k-points, a higher cutoff or HSE06 moved the value at 300 K by under 2%. Twice the atoms moved Al₂O₃'s by 2%, and SiO₂'s by −1 ± 8%. VASP's force constants, with our own sum, agreed within 3% in two cells.", "cautions": ["Some of these results are doubtful; see the notes after them."], "at_300_k_w_per_m_k": 1.49, "its_standard_error_over_the_cells": 0.02, "by_cell_at_300_k_w_per_m_k": {"1": 1.51, "2": 1.45, "3": 1.53, "4": 1.47, "5": 1.44, "6": 1.52}, "thermal_diffusivity_at_300_k_mm2_per_s": 0.592, "by_temperature_w_per_m_k": {"100 K": 0.606, "150 K": 0.945, "200 K": 1.19, "250 K": 1.36, "300 K": 1.49, "400 K": 1.64, "500 K": 1.72, "600 K": 1.78}, "notes_on_the_results": {"cautions": ["In cells 1 and 3, halving or doubling the Gaussian changes the value at 100 K by 10%."]}}, "minimum_thermal_conductivity": {"method": "Cahill and Pohl's formula, for comparison, with the speeds of sound from Voigt's averages of VASP's r²SCAN+rVV10 elastic constants. For those a learned potential proposed how the ions follow a strain.", "known_error": "For about 75 oxides and nitrides, the value at 300 K was a median 1.0 times the measured one, and 0.7 to 1.6 for eight in ten. Such cells' Young's moduli average about a fifth under the measured ones, so the speeds are probably a tenth low.", "longitudinal_and_transverse_speeds_km_per_s": [7.63, 4.22], "at_300_k_w_per_m_k": 1.4, "at_high_temperature_w_per_m_k": 1.8}, "thermodynamics": {"method": "Our harmonic sums over the same r²SCAN+rVV10 modes of our DFT code, at constant volume.", "known_error": "They weren't checked against measurements. They leave out anharmonicity, expansion, the glass transition and the configurational entropy.", "heat_capacity_j_per_g_k": {"100 K": 0.257, "150 K": 0.447, "200 K": 0.61, "250 K": 0.739, "300 K": 0.838, "400 K": 0.971, "500 K": 1.05, "600 K": 1.1}, "vibrational_entropy_at_300_k_j_per_k_and_mole_of_atoms": 14.6, "zero_point_energy_mev_per_atom": 83.4}, "vibrations": {"method": "Our sums over the same harmonic r²SCAN+rVV10 modes and Allen–Feldman diffusivities of our DFT code, with the cells pooled. A participation ratio is 1 where all atoms share a mode's energy equally.", "known_error": "They weren't checked against measurements. In four cells of various glasses, VASP's wavenumbers agreed within about 5 cm⁻¹ (root mean square). So small a cell describes the lowest band poorly, and overstates a localised mode's participation ratio.", "columns": ["per cent of the modes", "their mean diffusivity in mm²/s", "per cent of the conductivity at 300 K", "their mean participation ratio at Γ", "per cent of the infrared intensity at Γ, by the Born charges of every cell"], "by_wavenumber_per_cm": {"0 to 100": [2.8, 1.28, 8.7, 0.32, 0.7], "100 to 200": [12.3, 0.78, 22.7, 0.47, 3.8], "200 to 300": [15.9, 0.721, 25.3, 0.48, 5.4], "300 to 400": [15.6, 0.631, 19.4, 0.5, 9.7], "400 to 500": [14.4, 0.48, 11.8, 0.47, 16.0], "500 to 600": [12.1, 0.335, 5.9, 0.38, 17.3], "600 to 700": [9.7, 0.263, 3.0, 0.31, 19.2], "700 to 800": [8.8, 0.228, 1.9, 0.24, 14.8], "800 to 900": [6.4, 0.241, 1.1, 0.17, 10.2], "900 to 1000": [1.9, 0.178, 0.2, 0.06, 2.8], "1000 to 1100": [0.1, 0.032, 0.0, 0.02, 0.1]}}, "dielectric_response": {"method": "Perturbation theory in r²SCAN+rVV10 by our DFT code, on a shifted 2×2×2 mesh, with the ions' part from the harmonic modes at Γ. One soft mode can dominate that part in a cell, so these are medians over every cell.", "known_error": "These weren't themselves checked against measurements. In 356 oxide cells both constants were a median 2% above those of a method in VASP, whose static constant erred by about 25% against measured oxides. That one was 1.6 to 1.8 times too high for five of nine films with much La or Zr, and only 0.4 to 0.6 of the four highest measured constants, those of Nb₂O₅, SrTa₂O₆, LaLuO₃ and a bismuth borate.", "electronic_dielectric_constant": 2.8, "static_dielectric_constant": 9.43, "mean_born_charges_e": {"Al": 2.59, "Mg": 1.99, "O": -1.83}}, "run_times": ["r²SCAN+rVV10 relaxation, perturbation theory with a field and Allen–Feldman sums in our DFT code, 6 runs (97 to 99 atoms): 354 to 432 s each on 16 vCPUs (AMD EPYC)."]}